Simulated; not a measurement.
{"material": "LaH₂ on β-Ga₂O₃(100)", "family": "contacts to zinc oxide and gallium oxide", "design": {"semiconductor": "beta-Ga2O3", "face": "(100)", "contact": "LaH2"}, "name": "LaH₂ on β-Ga₂O₃(100)", "semiconductor": "beta-Ga2O3", "semiconductor_face": "(100)", "contact": "LaH2", "contact_structure": "relaxed from COD 1538926", "contact_space_group": "Fm-3m", "spin": "none, so any magnetic order is left out", "terminating_element": null, "segregated_element": null, "method": "Periodic cells of alternating semiconductor and contact, each with two interfaces and its own orientation of the contact, which takes the strain. The learned potential PET-MAD chose each cell's endings and arrangement. The DFT code then relaxed all but the semiconductor's middle in r²SCAN (PAW, 480 eV). A barrier joins r²SCAN's Fermi level to the bulk's HSE06 band edges through the electrostatic potential in that middle. It and the interface energy are means of the cell's two interfaces. The interface energy is against the bulk semiconductor and the strained contact, whose strain energy is the learned potential's, at the chemical potentials given, which are in the middle of any range that is left free, and against the pure element for any added atoms. That with no reservoir has each cell at the potentials that favour it least, of those that the two crystals allow. A relaxation has settled once its forces are under 0.12 eV/Å and the next step promises under 0.03 eV, or once they are under 0.35 eV/Å and two steps have gained under 0.03 eV.", "check_against_measurements": {"summary": "This method failed its comparison with measurements on such contacts. Against published electron barriers of 28 contacts on ZnO and β-Ga₂O₃, it was 0.57 eV off (root mean square), and 0.28 eV too low on average. The difference between two contacts was 0.75 eV off, which is worse than the 0.25 eV of predicting none, as it makes barriers vary with the metal far more than measured ones do. Compounds and interface energies are unchecked. That comparison came before the search was made to favour stoichiometric faces, and a rerun of most of its cases was still worse than predicting none. The calculated gaps of ZnO and β-Ga₂O₃ are only 2.50 and 4.19 eV, against a measured 3.35 (as quoted in Allen's thesis, University of Canterbury, 2008) and 4.88 (as quoted by Mock et al., Physical Review B 96, 245205, 2017), so hole barriers are probably too low. So these values are this method's, and aren't known to be a real contact's.", "properties": {}}, "notes": ["every interface is clean and at 0 K; the search lets the outer 3 to 4 Å of each crystal mix, which for a reactive metal can take up most or all of the contact, as that may be only 11 Å thick", "the search is short and can miss the lowest arrangement, and the barriers have no image lowering or band bending", "the k-mesh is shifted to leave out the zone's centre, so states at a band's very edge aren't sampled; a negative barrier means that the Fermi level lies in the band, and its size is rough", "in choosing the cells, any more or less O than a stoichiometric face has was priced at whichever end of the semiconductor's range of chemical potentials favours it least"], "caution": "Some of these results are doubtful; see the notes after them.", "electron_barrier_eV": -0.01, "hole_barrier_eV": 4.19, "hse06_band_gap_eV": 4.19, "interface_energy_J_per_m2": -3.44, "interface_energy_with_no_reservoir_J_per_m2": -1.44, "values_are": "means over the cells", "cells_without_a_result": 0, "barrier_standard_error_eV": 0.28, "barrier_standard_error_is": "from the difference between a cell's two interfaces", "chemical_potentials_against_the_elements_eV": {"Ga": -2.61, "O": -1.74, "La": -1.11, "H": -0.56}, "cells": [{"contact_face": "(110)", "contact_strains_percent": [2.5, 1.1], "area_angstrom2": 70.6, "formula": "H42Ga69La22O113", "electron_barrier_eV": -0.01, "hole_barrier_eV": 4.19, "interface_energy_J_per_m2": -3.44, "rough_electron_barriers_at_the_semiconductors_upper_and_lower_faces_from_the_field_in_its_middle_eV": [0.27, -0.29], "k_mesh": [6, 2, 1], "largest_force_eV_per_angstrom": 0.254, "relaxation_settled": false, "thickest_mixed_layer_angstrom": 3.8, "contact_atoms": 64, "contact_atoms_over_3.6_angstrom_from_the_semiconductors": 25, "structure_from_the_learned_potential": {"lattice_angstrom": [[0.0, 5.808, 0.0], [-12.153, 0.0, 0.0], [-2.118, 1.795, 40.571]], "species": ["H", "H", "H", "H", "H", "H", "H", "H", "H", "H", "La", "H", "O", "La", "La", "H", "La", "La", "La", "O", "O", "O", "O", "O", "O", "Ga", "Ga", "Ga", "O", "O", "O", "O", "O", "O", "O", "O", "O", "O", "Ga", "Ga", "Ga", "Ga", "Ga", "Ga", "Ga", "Ga", "O", "O", "O", "O", "O", "O", "O", "O", "Ga", "Ga", "Ga", "Ga", "Ga", "Ga", "O", "Ga", "Ga", "O", "O", "O", "O", "O", "O", "O", "O", "O", "O", "O", "O", "O", "O", "O", "Ga", "Ga", "Ga", "Ga", "Ga", "Ga", "Ga", "Ga", "O", "O", "O", "O", "O", "O", "O", "O", "Ga", "Ga", "Ga", "Ga", "Ga", "Ga", "Ga", "Ga", "O", "O", "O", "O", "O", "O", "O", "O", "O", "O", "O", "O", "O", "O", "O", "O", "Ga", "Ga", "Ga", "Ga", "Ga", "Ga", "Ga", "Ga", "O", "O", "O", "O", "O", "O", "O", "O", "Ga", "Ga", "Ga", "Ga", "Ga", "Ga", "Ga", "Ga", "O", "O", "O", "O", "O", "O", "O", "O", "O", "O", "O", "O", "O", "O", "Ga", "O", "Ga", "Ga", "O", "Ga", "Ga", "Ga", "Ga", "Ga", "O", "O", "O", "O", "O", "O", "O", "O", "Ga", "Ga", "Ga", "Ga", "Ga", "O", "O", "Ga", "Ga", "O", "Ga", "O", "O", "O", "O", "O", "O", "O", "La", "O", "Ga", "Ga", "O", "O", "O", "O", "La", "La", "La", "H", "H", "H", "La", "H", "H", "H", "H", "La", "O", "H", "H", "La", "H", "La", "La", "La", "H", "H", "H", "H", "H", "H", "H", "H", "La", "La", "La", "H", "H", "H", "H", "H", "H", "La", "La", "La", "H", "H", "H", "H", "H", "H"], "cartesian_positions_angstrom": [[-3.602, 1.642, -18.509], [-11.806, 1.639, -18.495], [-7.33, 1.081, -18.109], [-9.872, 4.17, -16.382], [-5.312, 4.173, -16.401], [-11.548, 0.062, -16.385], [-3.549, -0.012, -16.399], [-1.314, 4.592, -16.148], [-11.678, 2.646, -16.154], [-3.478, 2.675, -16.179], [-1.479, 1.173, -16.122], [-7.596, 5.745, -15.942], [-7.589, 2.871, -15.993], [-5.709, 1.512, -16.034], [-9.468, 1.516, -15.998], [-1.512, 2.861, -14.569], [-11.459, 4.36, -14.365], [-3.724, 4.359, -14.367], [-7.586, 4.3, -13.967], [-9.61, 0.064, -13.987], [-5.571, 0.06, -14.001], [-9.623, 2.802, -13.94], [-5.554, 2.803, -13.952], [-0.145, 0.671, -13.843], [-2.884, 0.666, -13.836], [-10.657, 1.446, -13.078], [-4.529, 1.444, -13.088], [-1.517, 1.822, -13.066], [-12.073, 2.878, -12.664], [-3.111, 2.882, -12.667], [-4.821, 1.466, -11.203], [-10.371, 1.468, -11.194], [-7.594, 4.271, -11.204], [-7.596, 1.716, -11.093], [-1.519, 1.663, -11.053], [-4.665, 4.19, -10.96], [-10.524, 4.191, -10.956], [-1.517, 4.369, -10.922], [-0.027, 3.166, -10.827], [-3.008, 3.167, -10.83], [-9.071, 2.934, -10.738], [-6.118, 2.933, -10.74], [-7.594, 0.08, -10.149], [-10.563, -0.007, -10.027], [-4.624, -0.007, -10.032], [-1.518, 0.149, -9.991], [-3.091, 0.108, -9.054], [-12.098, 0.108, -9.052], [-9.045, 0.046, -9.031], [-6.141, 0.047, -9.033], [-3.06, 2.885, -8.965], [-12.131, 2.884, -8.963], [-9.094, 2.884, -8.874], [-6.096, 2.884, -8.876], [-1.519, 2.94, -7.902], [-4.549, 2.93, -7.846], [-10.642, 2.93, -7.845], [-7.595, 2.927, -7.783], [-3.045, 5.774, -7.06], [-12.146, 5.773, -7.059], [-1.519, 4.574, -7.111], [-9.103, 5.752, -7.039], [-6.086, 5.752, -7.04], [-4.556, 4.562, -7.056], [-10.633, 4.562, -7.056], [-7.594, 4.541, -6.968], [-1.518, 1.359, -6.948], [-10.629, 1.344, -6.914], [-4.56, 1.345, -6.914], [-7.594, 1.327, -6.886], [-3.026, 0.148, -5.095], [-0.011, 0.148, -5.095], [-9.127, 0.151, -5.075], [-6.063, 0.152, -5.076], [-3.038, 2.77, -4.931], [0.0, 2.77, -4.931], [-9.115, 2.77, -4.931], [-6.076, 2.77, -4.931], [-1.519, 1.561, -4.864], [-10.634, 1.561, -4.864], [-7.596, 1.561, -4.864], [-4.557, 1.561, -4.864], [-3.038, 4.38, -4.054], [0.0, 4.38, -4.054], [-9.115, 4.38, -4.054], [-6.076, 4.38, -4.054], [-1.519, 4.423, -3.02], [-10.634, 4.423, -3.02], [-7.596, 4.423, -3.02], [-4.557, 4.423, -3.02], [-1.519, 1.426, -2.931], [-10.634, 1.426, -2.931], [-7.596, 1.426, -2.931], [-4.557, 1.426, -2.931], [0.0, 1.469, -1.897], [-9.115, 1.469, -1.897], [-6.076, 1.469, -1.897], [-3.038, 1.469, -1.897], [-1.519, 4.288, -1.087], [-10.634, 4.288, -1.087], [-7.596, 4.288, -1.087], [-4.557, 4.288, -1.087], [0.0, 3.079, -1.02], [-9.115, 3.079, -1.02], [-6.076, 3.079, -1.02], [-3.038, 3.079, -1.02], [0.0, 5.69, -0.913], [-9.115, 5.69, -0.913], [-6.076, 5.69, -0.913], [-3.038, 5.69, -0.913], [-1.519, 4.504, 0.913], [-10.634, 4.504, 0.913], [-7.596, 4.504, 0.913], [-4.557, 4.504, 0.913], [-1.519, 1.308, 1.02], [-10.634, 1.308, 1.02], [-7.596, 1.308, 1.02], [-4.557, 1.308, 1.02], [0.0, 0.099, 1.087], [-9.115, 0.099, 1.087], [-6.076, 0.099, 1.087], [-3.038, 0.099, 1.087], [-1.519, 2.918, 1.897], [-10.634, 2.918, 1.897], [-7.596, 2.918, 1.897], [-4.557, 2.918, 1.897], [0.0, 2.961, 2.931], [-9.115, 2.961, 2.931], [-6.076, 2.961, 2.931], [-3.038, 2.961, 2.931], [0.0, 5.772, 3.02], [-9.115, 5.772, 3.02], [-6.076, 5.772, 3.02], [-3.038, 5.772, 3.02], [-10.634, 0.006, 4.054], [-7.596, 0.006, 4.054], [-4.557, 0.006, 4.054], [-1.519, 0.006, 4.054], [0.0, 2.826, 4.864], [-9.115, 2.826, 4.864], [-6.076, 2.826, 4.864], [-3.038, 2.826, 4.864], [-10.634, 1.616, 4.931], [-7.596, 1.616, 4.931], [-4.557, 1.616, 4.931], [-1.519, 1.616, 4.931], [-10.652, 4.236, 5.078], [-7.597, 4.231, 5.075], [-4.523, 4.234, 5.083], [-1.534, 4.246, 5.11], [-6.041, 3.046, 6.903], [-9.14, 3.058, 6.918], [-0.014, 3.05, 6.935], [-3.038, 3.042, 6.982], [-6.03, 5.628, 6.966], [-9.146, 5.612, 7.044], [-7.579, 4.452, 7.002], [-0.029, 5.686, 7.059], [-10.688, 4.449, 7.023], [-4.524, 4.431, 7.042], [-3.036, 5.672, 7.16], [-1.522, 4.458, 7.076], [-5.992, 1.434, 7.777], [-9.182, 1.453, 7.796], [-0.02, 1.485, 7.924], [-3.049, 1.492, 8.0], [-7.574, 1.423, 8.735], [-7.536, 4.352, 8.958], [-10.638, 1.451, 8.98], [-4.61, 1.471, 9.059], [-10.719, 4.335, 9.019], [-4.554, 4.311, 9.062], [-1.508, 1.568, 9.051], [-1.485, 4.364, 9.097], [-9.124, 4.305, 9.829], [-6.067, 4.162, 10.03], [-3.026, 4.473, 10.046], [-12.152, 4.472, 10.15], [-7.564, 1.142, 10.523], [-9.005, 2.661, 10.742], [-6.282, 2.594, 11.092], [-10.558, 1.426, 10.917], [-4.643, 1.27, 11.008], [-9.036, 5.795, 11.03], [-1.495, 1.513, 10.955], [-6.149, 5.74, 11.12], [-2.988, 0.217, 11.07], [-12.126, 0.253, 11.142], [-3.106, 2.928, 11.132], [-12.106, 2.917, 11.232], [-4.526, 1.494, 12.958], [-10.291, 1.86, 12.851], [-8.06, 3.226, 12.826], [-1.558, 1.925, 13.021], [-3.261, 2.816, 13.005], [-11.934, 2.72, 13.245], [-3.398, 4.172, 14.193], [-11.787, 4.334, 14.189], [-7.858, 1.681, 14.386], [-7.867, 4.701, 14.519], [-5.897, 0.336, 14.528], [-1.593, 5.7, 14.419], [-9.808, 0.302, 14.654], [-11.878, 1.726, 14.773], [-4.162, 0.766, 16.329], [-5.605, 2.611, 15.29], [-7.602, 3.116, 16.459], [-1.685, 1.714, 16.195], [-9.708, 1.76, 16.534], [-5.678, 4.651, 16.48], [-9.641, 4.494, 16.507], [-3.664, 3.233, 16.523], [-1.691, 4.639, 16.48], [-11.449, 5.821, 16.618], [-6.947, 0.855, 16.569], [-11.842, 3.343, 16.683], [-5.67, 2.68, 17.814], [-5.679, 0.379, 18.379], [-9.837, 0.12, 18.478], [-1.655, 0.368, 18.306], [-3.716, 4.682, 18.483], [-7.705, 4.654, 18.494], [-11.927, 4.813, 18.701], [-11.738, 1.559, 18.57], [-3.662, 1.691, 18.618], [-7.821, 1.644, 18.621], [-10.188, 3.498, 18.588], [-1.432, 2.856, 18.506], [-7.792, 3.144, 20.598], [-11.889, 3.148, 20.431], [-3.648, 3.216, 20.553], [-5.713, 1.692, 20.409], [-9.813, 1.617, 20.438], [-1.679, 1.592, 20.485], [-1.735, 4.794, 20.318], [-5.728, 4.716, 20.29], [-9.759, 4.711, 20.577], [-9.729, 0.314, 22.686], [-1.614, 0.157, 22.526], [-5.735, 0.124, 22.46], [-7.773, 4.727, 22.306], [-11.722, 4.652, 22.308], [-3.671, 4.668, 22.454], [-3.68, 1.606, 22.299], [-7.649, 1.508, 22.241], [-11.793, 1.638, 22.304]]}, "structure_relaxed_in_r2scan": {"lattice_angstrom": [[0.0, 5.808, 0.0], [-12.153, 0.0, 0.0], [-2.195, 1.868, 40.57]], "species": ["H", "H", "H", "H", "H", "H", "H", "H", "H", "H", "La", "H", "O", "La", "La", "H", "La", "La", "La", "O", "O", "O", "O", "O", "O", "Ga", "Ga", "Ga", "O", "O", "O", "O", "O", "O", "O", "O", "O", "O", "Ga", "Ga", "Ga", "Ga", "Ga", "Ga", "Ga", "Ga", "O", "O", "O", "O", "O", "O", "O", "O", "Ga", "Ga", "Ga", "Ga", "Ga", "Ga", "O", "Ga", "Ga", "O", "O", "O", "O", "O", "O", "O", "O", "O", "O", "O", "O", "O", "O", "O", "Ga", "Ga", "Ga", "Ga", "Ga", "Ga", "Ga", "Ga", "O", "O", "O", "O", "O", "O", "O", "O", "Ga", "Ga", "Ga", "Ga", "Ga", "Ga", "Ga", "Ga", "O", "O", "O", "O", "O", "O", "O", "O", "O", "O", "O", "O", "O", "O", "O", "O", "Ga", "Ga", "Ga", "Ga", "Ga", "Ga", "Ga", "Ga", "O", "O", "O", "O", "O", "O", "O", "O", "Ga", "Ga", "Ga", "Ga", "Ga", "Ga", "Ga", "Ga", "O", "O", "O", "O", "O", "O", "O", "O", "O", "O", "O", "O", "O", "O", "Ga", "O", "Ga", "Ga", "O", "Ga", "Ga", "Ga", "Ga", "Ga", "O", "O", "O", "O", "O", "O", "O", "O", "Ga", "Ga", "Ga", "Ga", "Ga", "O", "O", "Ga", "Ga", "O", "Ga", "O", "O", "O", "O", "O", "O", "O", "La", "O", "Ga", "Ga", "O", "O", "O", "O", "La", "La", "La", "H", "H", "H", "La", "H", "H", "H", "H", "La", "O", "H", "H", "La", "H", "La", "La", "La", "H", "H", "H", "H", "H", "H", "H", "H", "La", "La", "La", "H", "H", "H", "H", "H", "H", "La", "La", "La", "H", "H", "H", "H", "H", "H"], "cartesian_positions_angstrom": [[-3.159, 1.383, -18.32], [-11.766, 1.467, -18.432], [-7.593, 1.182, -18.286], [-9.913, 4.126, -16.384], [-5.298, 4.164, -16.404], [-11.597, 0.038, -16.385], [-3.593, 0.01, -16.379], [-1.506, 4.685, -15.898], [-11.725, 2.626, -16.185], [-3.481, 2.652, -16.21], [-1.547, 1.194, -16.372], [-7.597, 5.724, -16.026], [-7.593, 2.83, -16.01], [-5.693, 1.474, -16.096], [-9.504, 1.485, -16.099], [-1.523, 2.69, -14.638], [-11.482, 4.348, -14.413], [-3.712, 4.342, -14.413], [-7.599, 4.265, -14.063], [-9.591, 0.032, -14.02], [-5.607, 0.025, -14.012], [-9.649, 2.763, -13.95], [-5.544, 2.763, -13.955], [-0.109, 0.592, -13.646], [-2.934, 0.606, -13.689], [-10.63, 1.407, -13.083], [-4.565, 1.404, -13.088], [-1.519, 1.801, -13.129], [-12.112, 2.901, -12.676], [-3.079, 2.898, -12.673], [-4.812, 1.465, -11.187], [-10.381, 1.471, -11.18], [-7.596, 4.262, -11.154], [-7.595, 1.708, -11.032], [-1.519, 1.678, -11.002], [-4.653, 4.182, -10.918], [-10.537, 4.181, -10.915], [-1.52, 4.366, -10.846], [-0.04, 3.15, -10.845], [-2.998, 3.15, -10.842], [-9.074, 2.933, -10.735], [-6.116, 2.934, -10.736], [-7.596, 0.066, -10.129], [-10.571, -0.004, -10.027], [-4.623, -0.004, -10.027], [-1.52, 0.161, -9.972], [-3.097, 0.118, -9.01], [-12.097, 0.118, -9.009], [-9.056, 0.045, -8.999], [-6.136, 0.045, -8.998], [-3.06, 2.895, -8.935], [-12.132, 2.896, -8.936], [-9.097, 2.889, -8.851], [-6.095, 2.889, -8.852], [-1.519, 2.946, -7.902], [-4.548, 2.935, -7.844], [-10.644, 2.936, -7.844], [-7.595, 2.926, -7.784], [-3.047, 5.769, -7.056], [-12.145, 5.768, -7.055], [-1.52, 4.565, -7.042], [-9.105, 5.748, -7.042], [-6.086, 5.748, -7.042], [-4.558, 4.551, -6.991], [-10.633, 4.551, -6.991], [-7.596, 4.534, -6.93], [-1.52, 1.366, -6.904], [-10.631, 1.351, -6.876], [-4.562, 1.352, -6.875], [-7.596, 1.33, -6.852], [-3.026, 0.158, -5.054], [-0.012, 0.158, -5.053], [-9.125, 0.16, -5.04], [-6.065, 0.16, -5.041], [-3.038, 2.77, -4.931], [0.0, 2.77, -4.931], [-9.115, 2.77, -4.931], [-6.076, 2.77, -4.931], [-1.519, 1.561, -4.864], [-10.634, 1.561, -4.864], [-7.596, 1.561, -4.864], [-4.557, 1.561, -4.864], [-3.038, 4.38, -4.054], [0.0, 4.38, -4.054], [-9.115, 4.38, -4.054], [-6.076, 4.38, -4.054], [-1.519, 4.423, -3.02], [-10.634, 4.423, -3.02], [-7.596, 4.423, -3.02], [-4.557, 4.423, -3.02], [-1.519, 1.426, -2.931], [-10.634, 1.426, -2.931], [-7.596, 1.426, -2.931], [-4.557, 1.426, -2.931], [0.0, 1.469, -1.897], [-9.115, 1.469, -1.897], [-6.076, 1.469, -1.897], [-3.038, 1.469, -1.897], [-1.519, 4.288, -1.087], [-10.634, 4.288, -1.087], [-7.596, 4.288, -1.087], [-4.557, 4.288, -1.087], [0.0, 3.079, -1.02], [-9.115, 3.079, -1.02], [-6.076, 3.079, -1.02], [-3.038, 3.079, -1.02], [0.0, 5.69, -0.913], [-9.115, 5.69, -0.913], [-6.076, 5.69, -0.913], [-3.038, 5.69, -0.913], [-1.519, 4.504, 0.913], [-10.634, 4.504, 0.913], [-7.596, 4.504, 0.913], [-4.557, 4.504, 0.913], [-1.519, 1.308, 1.02], [-10.634, 1.308, 1.02], [-7.596, 1.308, 1.02], [-4.557, 1.308, 1.02], [0.0, 0.099, 1.087], [-9.115, 0.099, 1.087], [-6.076, 0.099, 1.087], [-3.038, 0.099, 1.087], [-1.519, 2.918, 1.897], [-10.634, 2.918, 1.897], [-7.596, 2.918, 1.897], [-4.557, 2.918, 1.897], [0.0, 2.961, 2.931], [-9.115, 2.961, 2.931], [-6.076, 2.961, 2.931], [-3.038, 2.961, 2.931], [0.0, 5.772, 3.02], [-9.115, 5.772, 3.02], [-6.076, 5.772, 3.02], [-3.038, 5.772, 3.02], [-10.634, 0.006, 4.054], [-7.596, 0.006, 4.054], [-4.557, 0.006, 4.054], [-1.519, 0.006, 4.054], [0.0, 2.826, 4.864], [-9.115, 2.826, 4.864], [-6.076, 2.826, 4.864], [-3.038, 2.826, 4.864], [-10.634, 1.616, 4.931], [-7.596, 1.616, 4.931], [-4.557, 1.616, 4.931], [-1.519, 1.616, 4.931], [-10.623, 4.227, 5.026], [-7.6, 4.225, 5.032], [-4.556, 4.228, 5.033], [-1.529, 4.232, 5.028], [-6.077, 3.005, 6.887], [-9.106, 3.014, 6.901], [-0.008, 3.06, 6.841], [-3.028, 3.058, 6.866], [-6.058, 5.647, 6.952], [-9.113, 5.635, 7.007], [-7.577, 4.432, 7.02], [-0.025, 5.707, 6.912], [-10.668, 4.479, 6.99], [-4.534, 4.46, 7.01], [-3.026, 5.697, 6.998], [-1.514, 4.473, 7.038], [-6.092, 1.419, 7.909], [-9.088, 1.438, 7.93], [0.001, 1.487, 7.845], [-3.053, 1.501, 7.904], [-7.579, 1.323, 8.998], [-7.546, 4.28, 8.938], [-10.662, 1.429, 8.91], [-4.565, 1.475, 8.966], [-10.772, 4.336, 8.887], [-4.467, 4.318, 8.911], [-1.504, 1.613, 8.911], [-1.481, 4.442, 8.985], [-9.189, 4.299, 9.762], [-5.98, 4.161, 9.917], [-3.007, 4.559, 9.981], [-12.154, 4.517, 10.082], [-7.555, 0.933, 11.031], [-9.216, 2.779, 10.751], [-6.009, 2.757, 11.059], [-10.55, 1.41, 10.886], [-4.652, 1.332, 10.956], [-9.303, 5.67, 10.983], [-1.488, 1.601, 10.845], [-5.895, 5.651, 11.009], [-2.955, 0.321, 10.935], [-12.177, 0.315, 11.022], [-2.977, 3.04, 11.063], [-12.184, 2.987, 11.155], [-4.451, 1.52, 12.892], [-10.388, 1.853, 12.816], [-8.04, 3.231, 12.683], [-1.551, 1.955, 13.0], [-3.221, 2.865, 12.924], [-11.978, 2.759, 13.207], [-3.322, 4.179, 14.146], [-11.863, 4.348, 14.174], [-7.976, 1.821, 14.51], [-7.864, 4.752, 14.51], [-5.943, 0.472, 14.382], [-1.646, 5.809, 14.469], [-9.797, 0.337, 14.561], [-11.909, 1.781, 14.766], [-3.786, 0.936, 15.661], [-5.612, 2.753, 15.171], [-7.599, 3.199, 16.382], [-1.615, 1.797, 16.313], [-9.752, 1.805, 16.499], [-5.604, 4.794, 16.438], [-9.676, 4.548, 16.49], [-3.676, 3.283, 16.437], [-1.717, 4.655, 16.503], [-11.512, 5.892, 16.56], [-6.61, 1.077, 16.522], [-11.856, 3.383, 16.609], [-5.685, 2.875, 18.076], [-5.779, 0.372, 18.479], [-9.818, 0.237, 18.46], [-1.652, 0.37, 18.339], [-3.722, 4.747, 18.489], [-7.745, 4.744, 18.451], [-11.871, 4.777, 18.647], [-11.762, 1.64, 18.569], [-3.693, 1.646, 18.484], [-7.837, 1.666, 18.521], [-9.944, 3.376, 18.667], [-1.554, 2.922, 18.648], [-7.87, 3.188, 20.425], [-11.795, 3.177, 20.451], [-3.631, 3.198, 20.451], [-5.727, 1.735, 20.425], [-9.849, 1.606, 20.437], [-1.635, 1.584, 20.469], [-1.696, 4.804, 20.355], [-5.714, 4.654, 20.378], [-9.856, 4.806, 20.515], [-9.755, 0.307, 22.575], [-1.62, 0.235, 22.43], [-5.811, 0.274, 22.382], [-7.756, 4.642, 22.305], [-11.755, 4.716, 22.281], [-3.689, 4.812, 22.291], [-3.67, 1.551, 22.219], [-7.737, 1.75, 22.316], [-11.796, 1.653, 22.302]]}}], "notes_on_the_results": {"notes": ["in cell 1 one or more of the contact's atoms have at least four O neighbours, as in their oxide, which the mixed layer's thickness can miss; the barrier is that of this reacted interface", "in cell 1 the two interfaces together hold much more O than the semiconductor's formula gives, as the search could add and remove atoms; a real contact with less O to draw on could have another barrier", "the relaxation of cell 1 stopped before it had settled, so those values aren't a fully relaxed interface's", "at electron barriers under 0.31 eV the Fermi level is inside r²SCAN's own conduction band, whose electrons may hold the barrier up", "in its cell the two crystals have mixed, so the interface isn't abrupt: the barrier there is that of the mixed layer found, and not of the contact's own crystal and face, and the interface energy includes the heat of that reaction, as far as this thin cell and short search let it go", "the search could add or remove atoms at the chemical potentials given, as if from a reservoir, and the interface energy includes what that gained; had the two crystals been their only source, with pure elements left over, the same cells would give −1.44 J/m², or less if those elements reacted in turn", "the valence edge is the highest level on the k-mesh, without spin–orbit coupling, so the gap and the hole barrier may be a little over this method's converged values"]}, "run_times": ["structure search with the learned potential PET-MAD, 3 runs (172 to 246 atoms): 689 to 857 s each on 16 vCPUs (AMD EPYC, Intel Xeon).", "r²SCAN relaxation (246 atoms): 1,060 s on 16 vCPUs (AMD EPYC).", "r²SCAN single point (246 atoms): 1,718 s on 16 vCPUs (Intel Xeon)."]}